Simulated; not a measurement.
{"formula": "Sr2GaWO6", "space_group": "P2_1/c", "property": "electric field gradients and quadrupole couplings", "method": {"name": "r²SCAN+U (U = 3 eV on W)", "program": "dft", "known_error": "In our tests on 74 crystals, none a known magnet or with a U, 83 quadrupole couplings lay typically 10% from the measured ones, but small ones can be far off, and in four salts with nearly degenerate d orbitals Fe's Mössbauer splittings were mostly 1.6 to 3 times too large."}, "notes": ["The gradients are for atoms at rest. Vzz is the tensor's principal value of largest size. A coupling is the size of eQVzz/h, for the isotope's tabulated quadrupole moment Q (Stone, IAEA, INDC(NDS)-0833, 2021). A site's number counts its element's sites in the structure's order.", "Spin–orbit coupling is left out, which can move the gradients at and beside W. In our tests it moved some heavy elements' by next to nothing, and Bi's in Bi₂Se₃ by over half.", "We haven't compared a gradient at W with measurement, so the known error doesn't cover it.", "The gradients are those of the magnetic state, whose order, uneven filling of the orbitals or slight distortion can give a site a gradient or an asymmetry that the structure's symmetry forbids. Where it makes a site's atoms differ, the largest is given. An NQR line leaves out the hyperfine field of that order, which would split it.", "The remaining notes are on the crystal's structure and ground state.", "The gap in r²SCAN+U may be too narrow, but a U on Mo or W can also open a gap in a crystal that is really a metal.", "The magnetic orders were compared without spin–orbit coupling, which is strong on W, and can change which is lowest.", "r²SCAN+U can choose the wrong magnetic order, or give one to a crystal that really has none.", "A U can give moments to a compound with one d electron that really has none, as it does the metal SrVO₃, and VO₂, whose ions really pair."], "caution": "Some of these results are doubtful; see the notes after them.", "values": {"sites": {"Sr": {"Vzz_1e21_V_per_m2": 2.5, "asymmetry": 0.81, "isotope": "87Sr", "quadrupole_coupling_size_MHz": 18.4, "highest_NQR_line_MHz": 2.9}, "Ga": {"Vzz_1e21_V_per_m2": 4.63, "asymmetry": 0.33, "Vzz_axis": "towards a neighbouring O", "isotope": "69Ga", "quadrupole_coupling_size_MHz": 19.1, "highest_NQR_line_MHz": 9.74}, "W": {"Vzz_1e21_V_per_m2": 8.69, "asymmetry": 0.15}, "O1": {"Vzz_1e21_V_per_m2": 6.51, "asymmetry": 0.49, "isotope": "17O", "quadrupole_coupling_size_MHz": 4.03, "highest_NQR_line_MHz": 1.16}, "O2": {"Vzz_1e21_V_per_m2": 3.18, "asymmetry": 0.07, "isotope": "17O", "quadrupole_coupling_size_MHz": 1.97, "highest_NQR_line_MHz": 0.59}, "O3": {"Vzz_1e21_V_per_m2": 6.47, "asymmetry": 0.38, "isotope": "17O", "quadrupole_coupling_size_MHz": 4.0, "highest_NQR_line_MHz": 1.17}}}, "structure": {"cell": {"a": 5.571, "b": 5.535, "c": 9.654, "beta": 125.16}, "sites": [["Sr", "4e", 0.2486, 0.0017, 0.7494], ["Ga", "2a", 0, 0, 0], ["W", "2d", 0.5, 0, 0.5], ["O", "4e", 0.2196, 0.2514, 0.4756], ["O", "4e", 0.2403, 0.7547, 0.4801], ["O", "4e", 0.2905, -0.001, 0.2475]], "relaxed_in": "r²SCAN+U (U = 3 eV on W)", "starting_structure": "a calculated one from the Alexandria database"}, "ground_state": {"method": "r²SCAN+U", "program": "dft", "energy_above_hull_meV_per_atom": 28, "magnetic_order": "ferromagnetic"}, "notes_on_the_results": {"notes": ["By Löwdin's projections, Ga's p orbital along the axis of Vzz holds 0.44 electrons, and the two across it 0.45 each on average. These counts move charge from anions to cations, so they compare only between sites with like neighbours, and to about 0.03 electron. In our tests an imbalance of under 0.2 electron followed the gradient poorly.", "Where the asymmetry is near 1, Vzz's sign and axis say little.", "The remaining notes are on the crystal's structure and ground state.", "The lowest calculated mixture of competing phases rests on the fitted energy of W, with which that metal's compounds are usually off by 0.1 eV for each of its atoms, and seldom by over 0.3. Alloys and other metal-rich compounds of W are left out in r²SCAN+U, and one of them might lower the mixture.", "The electrons with a U may settle in several states, and this is the lowest that a search found in this cell."]}, "run_times": {"this_property": ["r²SCAN+U single point with electric field gradients (20 atoms, 192 k-points, spin-polarised): 34 s on 16 vCPUs (AMD EPYC).", "r²SCAN+U single point (20 atoms, 192 k-points, spin-polarised): 42 s on 16 vCPUs (AMD EPYC).", "Together these used 20 vCPU-minutes."]}}